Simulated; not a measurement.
{"formula": "K3WCl2F6", "space_group": "P-3m1", "property": "effective masses", "method": {"name": "r²SCAN+U without spin–orbit coupling or phonons, as the bare bands' conductivity masses, averaged over each edge's carriers at 300 K", "program": "The DFT code and BoltzTraP2 26.3.1"}, "notes": ["A carrier's mass is the harmonic mean over directions.", "The distance to the next band is the least at one k-point, among the states within 0.1 eV of the edge.", "The masses are averaged over magnetic domains.", "Spin–orbit coupling on its heavy atoms can change the masses markedly.", "The moments are held in their order, which a real crystal may have lost at 300 K. Another order, even of nearly the same energy, can halve or double a heavy mass.", "Values are capped at 50 mₑ. A heavier mass is only rough, and the interpolation's noise can make it far too light.", "These masses can depend strongly on the U, and with the same U two codes differed by a quarter in one of our tests. Real carriers in such a crystal may hop as small polarons, which are left out.", "The remaining notes are on the crystal's structure and ground state.", "The gap in r²SCAN+U may be too narrow, but a U on Mo or W can also open a gap in a crystal that is really a metal.", "The magnetic orders were compared without spin–orbit coupling, which is strong on W, and can change which is lowest.", "r²SCAN+U can choose the wrong magnetic order, or give one to a crystal that really has none.", "A U can give moments to a compound with one d electron that really has none, as it does the metal SrVO₃, and VO₂, whose ions really pair."], "caution": "Some of these results are doubtful; see the notes after them.", "values": {"electron_mass_mₑ": "over 50", "electron_masses_by_direction_mₑ": {"in the ab plane": "over 50", "along c": "over 50"}, "electron_density_of_states_mass_mₑ": 39, "effective_density_of_conduction_states_at_300_K_per_cm3": 6.2e+21, "distance_to_the_next_conduction_band_of_its_spin_eV": 0.0, "hole_mass_mₑ": "over 50", "hole_masses_by_direction_mₑ": {"in the ab plane": "over 50", "along c": "over 50"}, "hole_density_of_states_mass_mₑ": 22, "effective_density_of_valence_states_at_300_K_per_cm3": 2.5e+21, "distance_to_the_next_valence_band_of_its_spin_eV": 1.05}, "structure": {"cell": {"a": 8.029, "c": 4.304}, "sites": [["K", "3e", 0.5, 0, 0], ["W", "1b", 0, 0, 0.5], ["Cl", "2d", "1/3", "2/3", 0.4738], ["F", "6i", 0.1157, 0.8843, 0.7364]], "relaxed_in": "r²SCAN+U (U = 3 eV on W)", "starting_structure": "a calculated one from the Alexandria database"}, "ground_state": {"method": "r²SCAN+U", "program": "dft", "energy_above_hull_meV_per_atom": 34, "magnetic_order": "antiferromagnetic"}, "notes_on_the_results": {"notes": ["Electrons: 450 mₑ in the ab plane and 1200 along c, with a harmonic mean of 570. Their density-of-states mass, with all bands and valleys, is 39.2 mₑ. At the edge's own wavevector, the next band of its spin lies 0.01 eV higher. Among the states within 0.1 eV of the edge, that vertical distance falls to zero.", "Holes: 150 mₑ in the ab plane and 270 along c, with a harmonic mean of 170. Their density-of-states mass, with all bands and valleys, is 21.5 mₑ. At the edge's own wavevector, the next band of its spin lies 1.14 eV lower. Among the states within 0.1 eV of the edge, that vertical distance falls to about 1.05 eV.", "The magnetic cell is twice as large as the crystal's primitive cell. That folds the bands, so the next band can be the same one, brought from another wavevector.", "The remaining notes are on the crystal's structure and ground state.", "The crystal's relaxation began in space group C2/m with 12 atoms in the primitive cell, and ended within 0.03 Å of the higher symmetry of space group P-3m1."], "on_the_method": {"known_error": "We have no test on magnets or on bands as narrow as its electrons' and holes', whose masses depend strongly on the functional and the U, and whose real carriers often hop as small polarons."}}, "run_times": {"this_property": ["r²SCAN+U single point with band energies, 5 runs (24 atoms, 75 k-points, spin-polarised): from 21 s (bands at 2 k-points) to 2.1 min (bands at 320 k-points) on 16 vCPUs (Intel Xeon), summing to 5.6 min.", "BoltzTraP2, band interpolation and Boltzmann transport (24 atoms, 10 bands, 37 irreducible k-points): 4 s on 4 vCPUs (Intel Xeon).", "Together these used 90 vCPU-minutes."]}}